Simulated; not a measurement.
{"series": "dissociative adsorption, as the site changes (reaction: Sb(CH₃)₃(g) → Sb(CH₃)₂* + CH₃*; crystal: InAs; face: (001)-β2(2×4); cover of the other sites: none)", "what_changes": "the site", "about": "These values are gathered from the members' own records, and the series may have further members that aren't given here. A pair of members is compared in the methods that have both. The methods disagree on it if two put it in opposite orders, each by more than any stated margin, and it's otherwise too close to tell if one is within that margin. Signs are counted likewise. A percentage is null where the mean size is within the margin. Agreement between methods doesn't show that they're right.", "quantities": [{"quantity": "the adsorption energy, in eV", "methods_and_checks": ["Plane-wave PAW DFT on slabs in the DFT code, with no zero-point terms. A learned potential proposed the structures, r²SCAN+rVV10 converged them, and any other method is a single point on those. This sort of step missed our check against measurements. Against 3 measured activation energies of hydrides' and HCl's sticking on Si(001) and Ge(001), with zero-point terms added and the lowest of our mechanisms for each, r²SCAN+rVV10 was off by 0.33 eV on average (98% of their mean size), and too low in each. On the same structures the error was 0.26 eV (77%) in HSE06-D3(BJ), 0.21 eV (62%) in rev-vdW-DF2, 0.19 eV (57%) in RPBE. An apparent activation energy of sticking is only a rough measure of the saddle's energy from the gas. RPBE has no dispersion term, so can put a state that dispersion binds, as it does a large adsorbed molecule, far too high. The methods' agreement is therefore also counted without it."], "members": [{"member": "at a threefold atom at the trench's edge and the dimer atom that it bears (bare In and bare As)", "note": "Its own record lists a doubt. Its reaction energy is for the product in which Sb(CH₃)₂ goes to the In atom and CH₃ to the As atom, and its other values are for a path on which Sb(CH₃)₂ goes to the As atom and CH₃ to the In atom.", "r²SCAN+rVV10": -1.07, "HSE06-D3(BJ)": -1.39, "rev-vdW-DF2": -0.87, "RPBE": -0.16}, {"member": "at the two atoms of one dimer (bare As and bare As)", "note": "Its own record lists a doubt. ", "r²SCAN+rVV10": -1.07, "HSE06-D3(BJ)": -1.38, "rev-vdW-DF2": -0.86, "RPBE": -0.1}], "agreement": {"margin": 0.03, "all methods but RPBE": {"on_each_member's_sign": {"agree": 2, "disagree": 0}, "on_each_pair's_order": {"agree": 0, "disagree": 0, "too_close_to_tell": 1}}, "all methods": {"on_each_member's_sign": {"agree": 2, "disagree": 0}, "on_each_pair's_order": {"agree": 0, "disagree": 0, "too_close_to_tell": 1}}, "HSE06-D3(BJ) against r²SCAN+rVV10": {"on_each_member's_sign": {"agree": 2, "disagree": 0}, "on_each_pair's_order": {"agree": 0, "disagree": 0, "too_close_to_tell": 1}, "mean_difference": -0.315, "mean_absolute_difference_as_percent_of_the_mean_size": 29.4, "mean_absolute_difference_in_changes_between_members_as_percent_of_their_mean_size": null}, "rev-vdW-DF2 against r²SCAN+rVV10": {"on_each_member's_sign": {"agree": 2, "disagree": 0}, "on_each_pair's_order": {"agree": 0, "disagree": 0, "too_close_to_tell": 1}, "mean_difference": 0.205, "mean_absolute_difference_as_percent_of_the_mean_size": 19.2, "mean_absolute_difference_in_changes_between_members_as_percent_of_their_mean_size": null}, "RPBE against r²SCAN+rVV10": {"on_each_member's_sign": {"agree": 2, "disagree": 0}, "on_each_pair's_order": {"agree": 0, "disagree": 0, "too_close_to_tell": 1}, "mean_difference": 0.94, "mean_absolute_difference_as_percent_of_the_mean_size": 87.9, "mean_absolute_difference_in_changes_between_members_as_percent_of_their_mean_size": null}}}, {"quantity": "the reaction energy, in eV", "methods_and_checks": ["Plane-wave PAW DFT on slabs in the DFT code, with no zero-point terms. A learned potential proposed the structures, r²SCAN+rVV10 converged them, and any other method is a single point on those. This sort of step missed our check against measurements. Against 3 measured activation energies of hydrides' and HCl's sticking on Si(001) and Ge(001), with zero-point terms added and the lowest of our mechanisms for each, r²SCAN+rVV10 was off by 0.33 eV on average (98% of their mean size), and too low in each. On the same structures the error was 0.26 eV (77%) in HSE06-D3(BJ), 0.21 eV (62%) in rev-vdW-DF2, 0.19 eV (57%) in RPBE. An apparent activation energy of sticking is only a rough measure of the saddle's energy from the gas. RPBE has no dispersion term, so can put a state that dispersion binds, as it does a large adsorbed molecule, far too high. The methods' agreement is therefore also counted without it."], "members": [{"member": "at a threefold atom at the trench's edge and the dimer atom that it bears (bare In and bare As)", "note": "Its own record lists a doubt. Its reaction energy is for the product in which Sb(CH₃)₂ goes to the In atom and CH₃ to the As atom, and its other values are for a path on which Sb(CH₃)₂ goes to the As atom and CH₃ to the In atom.", "r²SCAN+rVV10": -1.14, "HSE06-D3(BJ)": -1.5, "rev-vdW-DF2": -0.94, "RPBE": -0.15}, {"member": "at the two atoms of one dimer (bare As and bare As)", "note": "Its own record lists a doubt. ", "r²SCAN+rVV10": -1.01, "HSE06-D3(BJ)": -1.36, "rev-vdW-DF2": -0.78, "RPBE": 0.21}], "agreement": {"margin": 0.03, "all methods but RPBE": {"on_each_member's_sign": {"agree": 2, "disagree": 0}, "on_each_pair's_order": {"agree": 1, "disagree": 0}}, "all methods": {"on_each_member's_sign": {"agree": 1, "disagree": 1}, "on_each_pair's_order": {"agree": 1, "disagree": 0}}, "HSE06-D3(BJ) against r²SCAN+rVV10": {"on_each_member's_sign": {"agree": 2, "disagree": 0}, "on_each_pair's_order": {"agree": 1, "disagree": 0}, "mean_difference": -0.355, "mean_absolute_difference_as_percent_of_the_mean_size": 33.0, "mean_absolute_difference_in_changes_between_members_as_percent_of_their_mean_size": 7.7}, "rev-vdW-DF2 against r²SCAN+rVV10": {"on_each_member's_sign": {"agree": 2, "disagree": 0}, "on_each_pair's_order": {"agree": 1, "disagree": 0}, "mean_difference": 0.215, "mean_absolute_difference_as_percent_of_the_mean_size": 20.0, "mean_absolute_difference_in_changes_between_members_as_percent_of_their_mean_size": 23.1}, "RPBE against r²SCAN+rVV10": {"on_each_member's_sign": {"agree": 1, "disagree": 1}, "on_each_pair's_order": {"agree": 1, "disagree": 0}, "mean_difference": 1.1, "mean_absolute_difference_as_percent_of_the_mean_size": 102.8, "mean_absolute_difference_in_changes_between_members_as_percent_of_their_mean_size": 176.9}}}]}